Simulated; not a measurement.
{"formula": "CoSO4", "space_group": "Cmcm", "property": "magnetic ground state among collinear orders", "method": {"name": "r²SCAN+U (U = 2.3 eV on Co)", "program": "dft", "known_error": "On oxides and halides with a U in our tests, it told rightly whether a magnet has a net moment or is an antiferromagnet in 158 of 184, missed measured ordered moments by 0.3 μB on average, and gave an order to 10 of 11 that really have none. Its competing phases and elements may have used one too. Put on one zero, their energies agreed within 0.13 meV per atom in nine of ten, but about one magnetic run in fifty ended in another state."}, "notes": ["The moments are spins alone, and a site's is that within a sphere whose radius is about 0.4 of its atom's shortest bond.", "A label such as O2 counts that element's sites, in the structure's order.", "In our tests on oxides, the gap in r²SCAN with a U missed measured ones by 0.5 eV on average, and was about as often too wide as too narrow."], "caution": "Some of these results are doubtful; see the notes after them.", "structure": {"cell": {"a": 5.19, "b": 7.905, "c": 6.536}, "sites": [["Co", "4a", 0, 0, 0], ["S", "4c", 0, 0.3508, 0.25], ["O", "8f", 0, 0.2503, 0.0624], ["O", "8g", 0.2348, 0.4616, 0.25]], "relaxed_in": "r²SCAN+U (U = 2.3 eV on Co)", "starting_structure": "a calculated one from the Materials Project"}, "values": {"magnetic_order": "antiferromagnetic", "kind_of_order_is_decided_in_this_method": true, "net_moment_μB_per_formula_unit": 0.0, "site_moments_μB": {"Co": [2.62, -2.62], "O2": [0.03, -0.03]}, "list_of_orders": [{"order": "the ground state's order (spins opposed in none of the Co–Co pairs at 3.27 Å and all at 4.73 Å)", "energy_meV_per_magnetic_atom": -7.2}, {"order": "spins opposed in all of the Co–Co pairs at 3.27 Å and none at 4.73 Å", "energy_meV_per_magnetic_atom": -6.1}, {"order": "spins opposed in none of the Co–Co pairs at 3.27 Å and half at 4.73 Å", "energy_meV_per_magnetic_atom": -5.3}, {"order": "spins opposed in half of the Co–Co pairs at 3.27 Å and half at 4.73 Å", "energy_meV_per_magnetic_atom": -5.0}, {"order": "parallel spins", "energy_meV_per_magnetic_atom": 0}]}, "measured": ["The measured magnetic order is antiferromagnetic, by neutron diffraction (quoted by Uryû, Journal of the Physical Society of Japan, 1963).", "A real order can be non-collinear, or repeat over a longer distance than any of the few arrangements that are calculated."], "ground_state": {"method": "r²SCAN+U", "program": "dft", "energy_above_hull_meV_per_atom": 0}, "notes_on_the_results": {"notes": ["By their coarse meshes of k-points, the list's energies can be several meV off.", "Spins are parallel out to 3.27 Å, and opposed in all of the Co–Co pairs at 4.73 Å and in none at 5.19 Å. The spins form alternating (010) layers, 4.0 Å apart.", "This is the lowest state found from ten collinear starts. The list's distances and energies, per Co, are from rougher runs with fewer k-points, on the structure relaxed from parallel spins. With the full k-points, and relaxed only where that promised a gain, this state lies 7.2 meV per Co below parallel spins. Relaxing this order promised next to no gain, so its structure is the one to which the parallel start relaxed. The list leaves out further states, from −4.6 up.", "The electrons with a U may settle in several states, and this is the lowest that a search found in this cell."]}}